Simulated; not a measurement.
{"formula": "Ag2CdIBr3", "space_group": "P1", "property": "orbital make-up of the electronic states", "method": {"name": "r²SCAN+rVV10, with Löwdin's projections of the states", "program": "our DFT code", "known_error": "In our tests on 61 crystals, our DFT code and VASP agreed within 0.05 eV on a centre and 1 point on a share nine times in ten, but another choice of orbitals often changes a share by 10 to 60% of itself, and typically moves a centre by 0.1 eV, or by 0.3 for an early metal's d and 0.7 for a metal's p."}, "notes": ["Our DFT code projects the states on free atoms' orbitals, made orthogonal by Löwdin's method, and our own script averages over energy, so counts and shares are approximate.", "A shell's centre is the mean energy of the middle 80% of its filled states, over all its element's atoms, and its marks are the means around their 10% and 90% points. Its count includes its share of the bonds, so a formally empty shell has one too.", "In our tests against measurement (in arXiv:1505.05245 and arXiv:2007.11150), r²SCAN put the d states of Zn and Cd 1.6 to 3.2 eV too high.", "Energies are from the valence-band top, and states are counted down to −12 eV, or −17 for Cd 4d, I 5p and Br 4p. A shell may have gaps between its marks, so its centre is a mean and needn't be a level. Weight in a distant band can pull a mark far out, and the centre too.", "The shares of the highest filled and the lowest empty state are means over any states that are degenerate with them. Those within 0.3 eV can differ, since a flatter band nearby can outweigh that state.", "These states are calculated without spin–orbit coupling, which would split Br 4p and I 5p.", "The remaining notes are on the crystal's structure and ground state.", "r²SCAN+rVV10 puts Cu's and Ag's filled d levels too high, so such a compound's gap is typically 1 to 2 eV too narrow, and can close.", "With spin–orbit coupling a gap in r²SCAN+rVV10 is usually too narrow, so it needn't be nearer the real one than the gap without."], "caution": "Some of these results are doubtful; see the notes after them.", "values": {"filled_shells": {"Ag 4d": {"electrons_per_atom": 9.9, "centre_eV": -2.29, "lower_mark_eV": -3.5, "upper_mark_eV": -0.7}, "Cd 4d": {"electrons_per_atom": 10.0, "centre_eV": -7.98, "lower_mark_eV": -8.0, "upper_mark_eV": -7.8}, "I 5p": {"electrons_per_atom": 5.5, "centre_eV": -1.94, "lower_mark_eV": -3.8, "upper_mark_eV": -0.3}, "Br 4p": {"electrons_per_atom": 5.6, "centre_eV": -2.47, "lower_mark_eV": -4.0, "upper_mark_eV": -0.7}}, "shares_within_0.3_eV_of_the_valence_band_top_percent": {"Br 4p": 35, "Ag 4d": 33, "I 5p": 30, "the rest": 2}, "shares_within_0.3_eV_of_the_conduction_band_bottom_percent": {"Br 4p": 11, "I 5p": 5, "the rest": 83}, "shares_of_the_highest_filled_state_percent": {"Br 4p": 40, "I 5p": 30, "Ag 4d": 28, "Cd 4d": 1, "the rest": 1}, "shares_of_the_lowest_empty_state_percent": {"Br 4p": 8, "I 5p": 4, "the rest": 87}}, "structure": {"cell": {"a": 6.114, "b": 6.063, "c": 7.404, "alpha": 114.28, "beta": 114.93, "gamma": 90.18}, "sites": [["Ag", "1a", 0, 0, 0], ["Ag", "1a", 0.2512, 0.7408, 0.4913], ["Cd", "1a", 0.498, 0.5081, 0.9961], ["I", "1a", 0.642, 0.1481, 0.7129], ["Br", "1a", 0.1069, 0.6027, 0.7316], ["Br", "1a", 0.4114, 0.3689, 0.2547], ["Br", "1a", 0.8632, 0.8993, 0.2614]], "relaxed_in": "r²SCAN+rVV10", "starting_structure": "a calculated one from the Open Quantum Materials Database"}, "ground_state": {"method": "r²SCAN+rVV10", "program": "our DFT code", "energy_above_hull_meV_per_atom": 73, "magnetic_order": "none"}, "notes_on_the_results": {"notes": ["The rest of the states lies in shells that aren't named, such as most elements' outer s, or in no orbital, as between the atoms. At the conduction-band bottom it is so large that the named shells are a poor description. Most metals' empty p shells aren't projected on, so their neighbours' counts and shares take in part of that weight."]}, "run_times": {"this_property": ["Our DFT code, r²SCAN+rVV10 single point with density of states (7 atoms, 5×5×5 k-mesh, 10×10×10 k-mesh for the density of states): 82 s on 16 vCPUs (Intel Xeon)."]}}